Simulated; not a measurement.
{"formula": "CaCuSi2", "space_group": "P2_1/m", "property": "electric field gradients and quadrupole couplings", "method": {"name": "r²SCAN", "program": "dft", "known_error": "In our tests on 74 crystals, 83 quadrupole couplings of various elements lay typically 10% from the measured ones, and within 25% four times in five, though small ones can be far off."}, "notes": ["The gradients are for atoms at rest. Vzz is the tensor's principal value of largest size. A coupling is the size of eQVzz/h, for the isotope's tabulated quadrupole moment Q (Stone, IAEA, INDC(NDS)-0833, 2021). A site's number counts its element's sites in the structure's order."], "caution": "Some of these results are doubtful; see the notes after them.", "structure": {"cell": {"a": 4.199, "b": 3.847, "c": 8.911, "beta": 101.64}, "sites": [["Ca", "2e", 0.0908, 0.25, 0.208], ["Cu", "2e", 0.3684, 0.25, 0.6543], ["Si", "2e", 0.462, 0.25, 0.9234], ["Si", "2e", 0.8023, 0.25, 0.509]], "relaxed_in": "r²SCAN", "starting_structure": "a calculated one from the Alexandria database"}, "values": {"sites": {"Ca": {"Vzz_1e21_V_per_m2": -1.03, "asymmetry": 0.96, "isotope": "43Ca", "quadrupole_coupling_size_MHz": 1.01, "highest_NQR_line_MHz": 0.196}, "Cu": {"Vzz_1e21_V_per_m2": 2.53, "asymmetry": 0.78, "Vzz_axis": "along b", "isotope": "63Cu", "quadrupole_coupling_size_MHz": 13.5, "highest_NQR_line_MHz": 7.38}, "Si1": {"Vzz_1e21_V_per_m2": -1.76, "asymmetry": 0.44}, "Si2": {"Vzz_1e21_V_per_m2": -3.87, "asymmetry": 0.25}}}, "ground_state": {"method": "r²SCAN", "program": "dft", "energy_above_hull_meV_per_atom": 34, "magnetic_order": "none"}, "notes_on_the_results": {"notes": ["By Löwdin's projections, Cu's d orbitals hold 9.68 electrons, and dxy + dx²−y² − (dxz + dyz)/2 − dz² is 0.00, with z along the axis of Vzz. These counts move charge from anions to cations, so they compare only between sites with like neighbours, and to about 0.03 electron. A positive imbalance makes Vzz more positive, but uneven p orbitals, which aren't counted, often outweigh it.", "At Ca, Si1 and Si2, a coarser mesh of k-points may change the gradient by up to a quarter, or by 0.04 × 10²¹ V/m² where it is small.", "Where the asymmetry is near 1, Vzz's sign and axis say little."]}, "run_times": {"this_property": ["r²SCAN single point with electric field gradients, 2 runs (8 atoms): 14 s (1,350 k-points) and 25 s (2,808 k-points) on 16 vCPUs (AMD EPYC).", "r²SCAN single point (8 atoms, 660 k-points): 10 s on 16 vCPUs (AMD EPYC).", "Together these used 13 vCPU-minutes."]}}